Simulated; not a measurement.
{"material": "amorphous Ga₁O₁.₀₉N₀.₂₇ on InP", "family": "amorphous insulators on silicon, germanium and other cubic channels", "design": {"channel": "InP", "host": "Ga", "guest": null, "share": 0.2, "nitrogen": 0.2}, "what": "one periodic stack of amorphous Ga₁O₁.₀₉N₀.₂₇ and InP(001), with two interfaces", "formula": "Ga75In48N23O90P40", "method": "A stack is periodic, with two abrupt interfaces on InP(001), and has no native oxide, interlayer, hydrogen or fixed charge. Both of the channel's faces end in In. The insulator has just enough extra anions to take the electrons of the faces' cut bonds. The insulator was melted and quenched between the faces by the learned potential PET-MAD, with every mass set to 25 u, under restraints that keep the channel whole, its back bonds free of anions, the anions apart and the film unpolarised. Then r²SCAN relaxed it for up to about eight steps at one k-point, with the channel's inner planes held, and lined up the two sides by the potentials at their atoms. The insulator's edges are medians over 6 cells of the glass alone, which PET-MAD quenched and r²SCAN relaxed. They are from PBE0 with 1/ε∞ of exact exchange, in one snapshot of PET-MAD's zero-point and 300 K vibrations. The channel's edges are HSE06's at r²SCAN's lattice, with the valence edge raised as spin–orbit coupling raises r²SCAN's. The code is our DFT code, but for the channel's lattice and spin–orbit shift and the glass's ε∞, which are VASP's.", "check_against_measurements": {"summary": "This method failed its check, against internal photoemission from one group on 12 channels and photoemission from seven groups on silicon. Between channels, a change in the insulator's conduction edge over the channel's valence edge was 0.68 eV off (root mean square), where 0.5 was allowed and predicting no change gives 0.70. A change of insulator was 0.69 eV off for electrons, against 0.64, and 0.87 for holes, against 0.92. Without silica, both were about twice as far off as predicting no change. Against internal photoemission, the conduction edges of insulators other than silica lay 0.5 eV too low on silicon, on average, and 0.5 eV too high on germanium. Barriers for holes were 0.7 eV too high on average, and Al₂O₃'s and HfO₂'s on silicon 0.9 to 2.3 eV too high. Nine of the alloy channels weren't compared, SiGe among them. The channel's gap, which the barrier for electrons subtracts, is unchecked, as are the density, the permittivity and the bonds.", "properties": {}}, "caveats": ["The potential feels no long-range field, and it sets where the ions near the interface end up, and so the interface's dipole. Melting eight pairs again in r²SCAN moved their mean barriers by up to 0.7 eV, and the standard errors leave that out.", "A stack has a gap if r²SCAN gives it over 0.3 eV at its one k-point. The others are averaged in, and the mean is unsound if they are the majority.", "By our own rule, a cell is partly crystallised if its cations' strongest Bragg peak is over half a perfect crystal's. Glassy ones have 0.15 to 0.4 of it, and some lie between.", "The hybrid's gaps of these glasses can miss those of real films by about 2 eV either way. Silica's is 9.9 eV against a measured 8.9 (Afanas'ev and Stesmans, 2000)."], "this_stack": {"electron_barrier_ev": 0.167, "hole_barrier_ev": 2.137, "r2scan_gap_at_one_k_point_ev": 1.235}, "mean_of_all_stacks": {"electron_barrier_ev": 0.614, "hole_barrier_ev": 1.69, "percent_with_a_gap": 100.0}, "partly_crystallised": false, "strongest_bragg_peak_of_the_cations": 0.181, "mean_atom_of_the_channel_faces": {"bonds_to_insulator_anions": 2.312, "bonds_to_insulator_cations": 0.438, "bonds_along_the_face": 0.0, "share_with_under_four_bonds": 0.0}, "largest_force_left_ev_angstrom": 0.133, "quench_ps": 13.8, "structure_from_learned_potential": {"lattice_angstrom": [[11.81, 0.0, 0.0], [0.0, 11.81, 0.0], [0.0, 0.0, 34.769]], "sites_fractional": [["In", 0.0324, 0.9857, 0.4185], ["In", 0.2434, 0.256, 0.4238], ["In", 0.0188, 0.5271, 0.4298], ["In", 0.2698, 0.7298, 0.4354], ["In", 0.4929, 0.9938, 0.4206], ["In", 0.8108, 0.2387, 0.4301], ["In", 0.4854, 0.4715, 0.4178], ["In", 0.6982, 0.7302, 0.4297], ["P", 0.1197, 0.3855, 0.3827], ["P", 0.3717, 0.1298, 0.3817], ["P", 0.1481, 0.8519, 0.3803], ["P", 0.3718, 0.6172, 0.3808], ["P", 0.6424, 0.3524, 0.3884], ["P", 0.892, 0.1096, 0.3796], ["P", 0.6233, 0.8726, 0.3808], ["P", 0.8626, 0.6295, 0.3899], ["In", 0.0034, 0.2536, 0.3394], ["In", 0.2489, 0.9988, 0.34], ["In", 0.9968, 0.748, 0.3424], ["In", 0.2469, 0.4986, 0.3386], ["In", 0.5043, 0.2485, 0.341], ["In", 0.7504, 0.9982, 0.3392], ["In", 0.4952, 0.7462, 0.3395], ["In", 0.7497, 0.4972, 0.3435], ["P", 0.125, 0.125, 0.2972], ["P", 0.375, 0.375, 0.2972], ["P", 0.125, 0.625, 0.2972], ["P", 0.375, 0.875, 0.2972], ["P", 0.625, 0.125, 0.2972], ["P", 0.875, 0.375, 0.2972], ["P", 0.625, 0.625, 0.2972], ["P", 0.875, 0.875, 0.2972], ["In", 0.0, 0.0, 0.2548], ["In", 0.25, 0.25, 0.2548], ["In", 0.0, 0.5, 0.2548], ["In", 0.25, 0.75, 0.2548], ["In", 0.5, 0.0, 0.2548], ["In", 0.75, 0.25, 0.2548], ["In", 0.5, 0.5, 0.2548], ["In", 0.75, 0.75, 0.2548], ["P", 0.125, 0.375, 0.2123], ["P", 0.375, 0.125, 0.2123], ["P", 0.125, 0.875, 0.2123], ["P", 0.375, 0.625, 0.2123], ["P", 0.625, 0.375, 0.2123], ["P", 0.875, 0.125, 0.2123], ["P", 0.625, 0.875, 0.2123], ["P", 0.875, 0.625, 0.2123], ["In", 0.0, 0.25, 0.1698], ["In", 0.25, 0.0, 0.1698], ["In", 0.0, 0.75, 0.1698], ["In", 0.25, 0.5, 0.1698], ["In", 0.5, 0.25, 0.1698], ["In", 0.75, 0.0, 0.1698], ["In", 0.5, 0.75, 0.1698], ["In", 0.75, 0.5, 0.1698], ["P", 0.125, 0.125, 0.1274], ["P", 0.375, 0.375, 0.1274], ["P", 0.125, 0.625, 0.1274], ["P", 0.375, 0.875, 0.1274], ["P", 0.625, 0.125, 0.1274], ["P", 0.875, 0.375, 0.1274], ["P", 0.625, 0.625, 0.1274], ["P", 0.875, 0.875, 0.1274], ["In", 0.9998, 0.0031, 0.0848], ["In", 0.2486, 0.2516, 0.0844], ["In", 0.0015, 0.5072, 0.0838], ["In", 0.2533, 0.7462, 0.0821], ["In", 0.4974, 0.9978, 0.0837], ["In", 0.7557, 0.2462, 0.0853], ["In", 0.5045, 0.4956, 0.0839], ["In", 0.7641, 0.7388, 0.0863], ["P", 0.1411, 0.3914, 0.0427], ["P", 0.3727, 0.1281, 0.0391], ["P", 0.1305, 0.8885, 0.0418], ["P", 0.3886, 0.6247, 0.0379], ["P", 0.6359, 0.3693, 0.043], ["P", 0.8875, 0.1366, 0.0391], ["P", 0.6373, 0.8675, 0.0473], ["P", 0.8992, 0.6457, 0.0393], ["In", 0.9973, 0.2969, 0.9989], ["In", 0.222, 0.0392, 0.9953], ["In", 0.9994, 0.8524, 0.9858], ["In", 0.3028, 0.4658, 0.9954], ["In", 0.515, 0.2379, 0.9981], ["In", 0.7485, 0.0027, 0.0062], ["In", 0.558, 0.7158, 0.0018], ["In", 0.7731, 0.5046, 0.0077], ["O", 0.7873, 0.6169, 0.6466], ["O", 0.0516, 0.1788, 0.8735], ["O", 0.299, 0.9493, 0.9481], ["O", 0.3763, 0.8561, 0.7697], ["N", 0.0186, 0.6348, 0.6081], ["N", 0.6249, 0.1037, 0.9708], ["Ga", 0.0204, 0.5802, 0.7066], ["O", 0.847, 0.524, 0.538], ["O", 0.0539, 0.4323, 0.7358], ["O", 0.6672, 0.241, 0.6221], ["Ga", 0.3511, 0.9034, 0.4926], ["O", 0.9966, 0.7244, 0.6818], ["Ga", 0.4945, 0.5994, 0.4918], ["N", 0.1186, 0.2641, 0.9549], ["O", 0.3289, 0.059, 0.4986], ["Ga", 0.4322, 0.1619, 0.8385], ["O", 0.4858, 0.9213, 0.5219], ["N", 0.1129, 0.8186, 0.8041], ["O", 0.7337, 0.0302, 0.6141], ["O", 0.9262, 0.362, 0.4497], ["O", 0.4283, 0.275, 0.799], ["Ga", 0.1582, 0.923, 0.924], ["O", 0.8487, 0.1024, 0.4718], ["Ga", 0.2674, 0.4628, 0.488], ["Ga", 0.487, 0.0885, 0.5078], ["O", 0.5247, 0.8526, 0.9649], ["O", 0.8922, 0.3146, 0.602], ["O", 0.4045, 0.0141, 0.823], ["O", 0.7095, 0.7746, 0.8989], ["Ga", 0.5997, 0.9542, 0.7145], ["Ga", 0.6057, 0.8185, 0.5249], ["O", 0.9378, 0.9338, 0.6916], ["Ga", 0.6064, 0.3812, 0.6124], ["Ga", 0.0764, 0.8621, 0.6771], ["Ga", 0.5937, 0.8257, 0.8654], ["Ga", 0.3979, 0.84, 0.9322], ["O", 0.4949, 0.9143, 0.8962], ["O", 0.3175, 0.1841, 0.7343], ["N", 0.1663, 0.3031, 0.7965], ["Ga", 0.4718, 0.3532, 0.5361], ["Ga", 0.9376, 0.0806, 0.711], ["N", 0.108, 0.6378, 0.8738], ["O", 0.1282, 0.1885, 0.5907], ["Ga", 0.5619, 0.4547, 0.9498], ["Ga", 0.4375, 0.6217, 0.8892], ["O", 0.7127, 0.8392, 0.4825], ["Ga", 0.6759, 0.5408, 0.5353], ["Ga", 0.5805, 0.3155, 0.791], ["Ga", 0.3109, 0.8424, 0.7233], ["O", 0.6807, 0.9013, 0.6722], ["Ga", 0.8774, 0.6036, 0.7714], ["O", 0.1772, 0.5437, 0.7993], ["Ga", 0.9104, 0.7075, 0.6381], ["Ga", 0.6449, 0.3227, 0.8714], ["O", 0.5768, 0.6097, 0.4456], ["Ga", 0.4987, 0.9345, 0.787], ["Ga", 0.0355, 0.1529, 0.9292], ["O", 0.5563, 0.0609, 0.7572], ["N", 0.7194, 0.0156, 0.9044], ["O", 0.3805, 0.5356, 0.8486], ["Ga", 0.1865, 0.6582, 0.9242], ["O", 0.9564, 0.8577, 0.8851], ["O", 0.8175, 0.082, 0.832], ["Ga", 0.3854, 0.6823, 0.6454], ["Ga", 0.0381, 0.2986, 0.5757], ["O", 0.5885, 0.1546, 0.6889], ["O", 0.6663, 0.329, 0.9263], ["Ga", 0.8242, 0.9632, 0.6553], ["O", 0.871, 0.8519, 0.618], ["Ga", 0.8092, 0.4789, 0.6762], ["Ga", 0.5976, 0.1051, 0.6334], ["O", 0.3109, 0.6103, 0.6068], ["O", 0.0749, 0.4513, 0.5745], ["O", 0.3536, 0.3848, 0.4502], ["N", 0.9452, 0.2779, 0.5297], ["N", 0.2832, 0.111, 0.6578], ["Ga", 0.6994, 0.251, 0.7197], ["O", 0.1891, 0.91, 0.8726], ["O", 0.4073, 0.8541, 0.446], ["Ga", 0.7936, 0.4009, 0.8182], ["O", 0.8873, 0.1122, 0.6586], ["Ga", 0.8531, 0.3807, 0.9175], ["Ga", 0.0342, 0.3381, 0.4878], ["Ga", 0.2319, 0.2222, 0.6257], ["N", 0.6263, 0.4302, 0.8277], ["O", 0.5144, 0.5943, 0.7715], ["O", 0.1082, 0.4771, 0.4843], ["O", 0.6265, 0.6071, 0.711], ["O", 0.16, 0.556, 0.6782], ["Ga", 0.6347, 0.6945, 0.7555], ["Ga", 0.5064, 0.5, 0.7262], ["Ga", 0.3253, 0.4644, 0.5907], ["O", 0.8379, 0.8891, 0.9649], ["O", 0.2488, 0.6913, 0.736], ["O", 0.7499, 0.6677, 0.7881], ["Ga", 0.0991, 0.5049, 0.6296], ["O", 0.5014, 0.2054, 0.5399], ["O", 0.1659, 0.0573, 0.7957], ["O", 0.3493, 0.4405, 0.7395], ["Ga", 0.8325, 0.1324, 0.782], ["N", 0.8088, 0.3189, 0.8657], ["O", 0.9801, 0.4475, 0.6629], ["Ga", 0.067, 0.7813, 0.4888], ["Ga", 0.6343, 0.6235, 0.6589], ["O", 0.9685, 0.0362, 0.7648], ["O", 0.4402, 0.9781, 0.7017], ["N", 0.0728, 0.0177, 0.9563], ["O", 0.9598, 0.8837, 0.4641], ["N", 0.4377, 0.3766, 0.9684], ["Ga", 0.9901, 0.5862, 0.5557], ["O", 0.5409, 0.7218, 0.6338], ["O", 0.3247, 0.4224, 0.5373], ["O", 0.3425, 0.6043, 0.4802], ["Ga", 0.9639, 0.5471, 0.8685], ["Ga", 0.1774, 0.2593, 0.8501], ["Ga", 0.5267, 0.5558, 0.8219], ["Ga", 0.9087, 0.2022, 0.8528], ["Ga", 0.0858, 0.7735, 0.588], ["O", 0.5741, 0.3536, 0.7368], ["O", 0.6402, 0.4653, 0.6542], ["Ga", 0.702, 0.625, 0.9173], ["O", 0.2347, 0.3816, 0.6256], ["N", 0.5831, 0.6648, 0.5299], ["O", 0.6875, 0.4121, 0.5674], ["O", 0.1537, 0.0967, 0.4384], ["Ga", 0.9351, 0.12, 0.5179], ["O", 0.2096, 0.3936, 0.8759], ["O", 0.7871, 0.1138, 0.7317], ["O", 0.1896, 0.5195, 0.9501], ["O", 0.7351, 0.2756, 0.7805], ["O", 0.5561, 0.4523, 0.5062], ["Ga", 0.8267, 0.9455, 0.483], ["Ga", 0.6732, 0.0577, 0.8528], ["N", 0.062, 0.1888, 0.7169], ["O", 0.6044, 0.8448, 0.7517], ["Ga", 0.7958, 0.9302, 0.5786], ["N", 0.0374, 0.7314, 0.5384], ["O", 0.2871, 0.1536, 0.8608], ["Ga", 0.1819, 0.1085, 0.4909], ["N", 0.5805, 0.1877, 0.8523], ["N", 0.9262, 0.4966, 0.8132], ["Ga", 0.2783, 0.5543, 0.7112], ["Ga", 0.1335, 0.3929, 0.9246], ["Ga", 0.0771, 0.1776, 0.7748], ["Ga", 0.5915, 0.87, 0.6214], ["O", 0.0171, 0.6542, 0.7547], ["O", 0.9987, 0.422, 0.8992], ["O", 0.4147, 0.5752, 0.6851], ["O", 0.6192, 0.9276, 0.8268], ["O", 0.176, 0.267, 0.4849], ["Ga", 0.8348, 0.3723, 0.5557], ["O", 0.8615, 0.5497, 0.7203], ["O", 0.3369, 0.818, 0.6676], ["O", 0.5677, 0.0821, 0.4641], ["Ga", 0.3059, 0.3129, 0.7671], ["N", 0.3425, 0.6978, 0.9211], ["Ga", 0.2532, 0.0071, 0.8363], ["O", 0.4677, 0.3932, 0.5908], ["Ga", 0.8259, 0.89, 0.9098], ["O", 0.0702, 0.0523, 0.5194], ["O", 0.9476, 0.2361, 0.7998], ["N", 0.17, 0.9359, 0.7176], ["O", 0.1236, 0.8682, 0.6261], ["N", 0.8182, 0.3216, 0.6899], ["Ga", 0.1523, 0.6892, 0.7781], ["O", 0.0963, 0.6803, 0.4479], ["O", 0.5658, 0.5379, 0.9028], ["Ga", 0.0939, 0.9352, 0.769], ["Ga", 0.4569, 0.1271, 0.7206], ["Ga", 0.7297, 0.1636, 0.9338], ["O", 0.8259, 0.548, 0.8989], ["O", 0.1139, 0.7814, 0.9453], ["Ga", 0.2229, 0.5345, 0.8497], ["Ga", 0.1997, 0.1016, 0.7037], ["O", 0.8455, 0.9937, 0.5352], ["O", 0.8718, 0.4009, 0.9717], ["N", 0.4948, 0.9933, 0.6191], ["Ga", 0.3701, 0.9767, 0.6513], ["O", 0.8796, 0.2048, 0.9301], ["N", 0.6533, 0.586, 0.9695], ["Ga", 0.819, 0.2397, 0.6412], ["Ga", 0.0639, 0.4321, 0.7885], ["O", 0.2154, 0.8361, 0.4853], ["Ga", 0.9869, 0.3306, 0.7023], ["Ga", 0.0722, 0.8005, 0.8551], ["O", 0.5276, 0.6944, 0.8501], ["Ga", 0.5883, 0.9749, 0.9365], ["O", 0.6689, 0.8434, 0.5741]]}, "structure_after_r2scan": {"lattice_angstrom": [[11.81, 0.0, 0.0], [0.0, 11.81, 0.0], [0.0, 0.0, 34.769]], "sites_fractional": [["In", 0.0241, 0.9854, 0.4184], ["In", 0.2364, 0.2557, 0.424], ["In", 0.0112, 0.5262, 0.4292], ["In", 0.261, 0.7315, 0.4343], ["In", 0.4882, 0.9927, 0.4204], ["In", 0.8016, 0.2388, 0.4301], ["In", 0.4802, 0.4695, 0.4185], ["In", 0.6928, 0.7299, 0.4301], ["P", 0.1161, 0.3869, 0.3827], ["P", 0.3678, 0.1306, 0.3822], ["P", 0.1437, 0.8532, 0.3804], ["P", 0.369, 0.6167, 0.3813], ["P", 0.6383, 0.3522, 0.3889], ["P", 0.8871, 0.1112, 0.3799], ["P", 0.6214, 0.8732, 0.3811], ["P", 0.857, 0.6302, 0.3899], ["In", 0.002, 0.2524, 0.3397], ["In", 0.2477, 0.9982, 0.3401], ["In", 0.9945, 0.7466, 0.3425], ["In", 0.246, 0.4978, 0.3385], ["In", 0.5023, 0.247, 0.3411], ["In", 0.749, 0.9972, 0.3391], ["In", 0.4938, 0.7449, 0.3399], ["In", 0.7475, 0.4962, 0.3435], ["P", 0.125, 0.125, 0.2972], ["P", 0.375, 0.375, 0.2972], ["P", 0.125, 0.625, 0.2972], ["P", 0.375, 0.875, 0.2972], ["P", 0.625, 0.125, 0.2972], ["P", 0.875, 0.375, 0.2972], ["P", 0.625, 0.625, 0.2972], ["P", 0.875, 0.875, 0.2972], ["In", 0.0, 0.0, 0.2548], ["In", 0.25, 0.25, 0.2548], ["In", 0.0, 0.5, 0.2548], ["In", 0.25, 0.75, 0.2548], ["In", 0.5, 0.0, 0.2548], ["In", 0.75, 0.25, 0.2548], ["In", 0.5, 0.5, 0.2548], ["In", 0.75, 0.75, 0.2548], ["P", 0.125, 0.375, 0.2123], ["P", 0.375, 0.125, 0.2123], ["P", 0.125, 0.875, 0.2123], ["P", 0.375, 0.625, 0.2123], ["P", 0.625, 0.375, 0.2123], ["P", 0.875, 0.125, 0.2123], ["P", 0.625, 0.875, 0.2123], ["P", 0.875, 0.625, 0.2123], ["In", 0.0, 0.25, 0.1698], ["In", 0.25, 0.0, 0.1698], ["In", 0.0, 0.75, 0.1698], ["In", 0.25, 0.5, 0.1698], ["In", 0.5, 0.25, 0.1698], ["In", 0.75, 0.0, 0.1698], ["In", 0.5, 0.75, 0.1698], ["In", 0.75, 0.5, 0.1698], ["P", 0.125, 0.125, 0.1274], ["P", 0.375, 0.375, 0.1274], ["P", 0.125, 0.625, 0.1274], ["P", 0.375, 0.875, 0.1274], ["P", 0.625, 0.125, 0.1274], ["P", 0.875, 0.375, 0.1274], ["P", 0.625, 0.625, 0.1274], ["P", 0.875, 0.875, 0.1274], ["In", 0.9977, 0.0046, 0.0848], ["In", 0.2474, 0.2521, 0.0845], ["In", 0.9993, 0.509, 0.0836], ["In", 0.2513, 0.7477, 0.0824], ["In", 0.4954, 0.9989, 0.0837], ["In", 0.7535, 0.2476, 0.0853], ["In", 0.5015, 0.4974, 0.0838], ["In", 0.7629, 0.7402, 0.0861], ["P", 0.1363, 0.3906, 0.0424], ["P", 0.3666, 0.1256, 0.0388], ["P", 0.1246, 0.8864, 0.0415], ["P", 0.3823, 0.6247, 0.0377], ["P", 0.6312, 0.3692, 0.0427], ["P", 0.8836, 0.137, 0.0384], ["P", 0.6336, 0.8678, 0.0472], ["P", 0.8966, 0.6472, 0.038], ["In", 0.9893, 0.2989, 0.9988], ["In", 0.2117, 0.0381, 0.9958], ["In", 0.989, 0.8525, 0.9862], ["In", 0.2928, 0.4674, 0.9949], ["In", 0.5058, 0.2399, 0.9983], ["In", 0.7415, 0.0049, 0.006], ["In", 0.5514, 0.7166, 0.0024], ["In", 0.7662, 0.5064, 0.0074], ["O", 0.7672, 0.6204, 0.6476], ["O", 0.0354, 0.1787, 0.8727], ["O", 0.2884, 0.9507, 0.9482], ["O", 0.3565, 0.8566, 0.7695], ["N", 0.9968, 0.6393, 0.6075], ["N", 0.615, 0.104, 0.9711], ["Ga", 0.0014, 0.5822, 0.7068], ["O", 0.8343, 0.5239, 0.5371], ["O", 0.0356, 0.4333, 0.7357], ["O", 0.6496, 0.2408, 0.6215], ["Ga", 0.3407, 0.9053, 0.4916], ["O", 0.9779, 0.7254, 0.6816], ["Ga", 0.4843, 0.6015, 0.4908], ["N", 0.1065, 0.2651, 0.9538], ["O", 0.3189, 0.0608, 0.4974], ["Ga", 0.4159, 0.1618, 0.8388], ["O", 0.4749, 0.9228, 0.5212], ["N", 0.0963, 0.819, 0.8041], ["O", 0.713, 0.0306, 0.6148], ["O", 0.9189, 0.3611, 0.4491], ["O", 0.412, 0.274, 0.7987], ["Ga", 0.1482, 0.9242, 0.9242], ["O", 0.8386, 0.1033, 0.4723], ["Ga", 0.2569, 0.4656, 0.4875], ["Ga", 0.4763, 0.0902, 0.5071], ["O", 0.5137, 0.8527, 0.9654], ["O", 0.8762, 0.3141, 0.6021], ["O", 0.3872, 0.0147, 0.8226], ["O", 0.6956, 0.7748, 0.8987], ["Ga", 0.5771, 0.9444, 0.7149], ["Ga", 0.5944, 0.8202, 0.5243], ["O", 0.9181, 0.935, 0.6919], ["Ga", 0.5911, 0.3811, 0.6115], ["Ga", 0.0565, 0.8636, 0.6772], ["Ga", 0.5792, 0.8259, 0.8657], ["Ga", 0.3862, 0.8401, 0.9332], ["O", 0.4821, 0.9144, 0.8968], ["O", 0.3004, 0.1823, 0.734], ["N", 0.1491, 0.3026, 0.7961], ["Ga", 0.4573, 0.355, 0.5353], ["Ga", 0.9183, 0.082, 0.711], ["N", 0.0935, 0.6389, 0.8736], ["O", 0.1089, 0.1871, 0.5916], ["Ga", 0.5509, 0.457, 0.9502], ["Ga", 0.4227, 0.6236, 0.8895], ["O", 0.703, 0.8413, 0.4828], ["Ga", 0.6636, 0.5417, 0.535], ["Ga", 0.5632, 0.3187, 0.7911], ["Ga", 0.2903, 0.8417, 0.7233], ["O", 0.6604, 0.8995, 0.6725], ["Ga", 0.8608, 0.6033, 0.772], ["O", 0.1601, 0.5438, 0.7992], ["Ga", 0.8896, 0.7103, 0.6382], ["Ga", 0.6292, 0.3209, 0.8718], ["O", 0.5701, 0.6102, 0.4453], ["Ga", 0.4804, 0.9316, 0.7876], ["Ga", 0.0228, 0.1528, 0.9291], ["O", 0.5388, 0.0544, 0.7561], ["N", 0.7059, 0.0155, 0.9043], ["O", 0.3644, 0.5368, 0.8492], ["Ga", 0.1726, 0.6588, 0.9242], ["O", 0.9393, 0.856, 0.884], ["O", 0.7988, 0.0842, 0.8317], ["Ga", 0.3648, 0.6808, 0.6453], ["Ga", 0.0233, 0.3006, 0.5766], ["O", 0.5662, 0.1604, 0.6885], ["O", 0.654, 0.3308, 0.9265], ["Ga", 0.8037, 0.9638, 0.6559], ["O", 0.8516, 0.8542, 0.6183], ["Ga", 0.7895, 0.4811, 0.6768], ["Ga", 0.5776, 0.1061, 0.6335], ["O", 0.2896, 0.6068, 0.6071], ["O", 0.0591, 0.4538, 0.5759], ["O", 0.3446, 0.386, 0.4504], ["N", 0.9341, 0.28, 0.5299], ["N", 0.2631, 0.1066, 0.6581], ["Ga", 0.68, 0.2538, 0.7189], ["O", 0.1733, 0.911, 0.8723], ["O", 0.3987, 0.8548, 0.4454], ["Ga", 0.7767, 0.4033, 0.819], ["O", 0.8666, 0.1132, 0.6587], ["Ga", 0.8397, 0.3807, 0.9172], ["Ga", 0.0245, 0.3389, 0.4878], ["Ga", 0.2147, 0.2184, 0.626], ["N", 0.609, 0.4299, 0.8287], ["O", 0.4953, 0.5895, 0.7721], ["O", 0.098, 0.4783, 0.4846], ["O", 0.6057, 0.6048, 0.7108], ["O", 0.1408, 0.5578, 0.6778], ["Ga", 0.6153, 0.6881, 0.7561], ["Ga", 0.4853, 0.4987, 0.7263], ["Ga", 0.3088, 0.4615, 0.5906], ["O", 0.8277, 0.8899, 0.9645], ["O", 0.2297, 0.6908, 0.7357], ["O", 0.7303, 0.6615, 0.7886], ["Ga", 0.0772, 0.5116, 0.6295], ["O", 0.4889, 0.2078, 0.5391], ["O", 0.1482, 0.0576, 0.7952], ["O", 0.3292, 0.4382, 0.7388], ["Ga", 0.8135, 0.1359, 0.7819], ["N", 0.7926, 0.3191, 0.8657], ["O", 0.9604, 0.4509, 0.6628], ["Ga", 0.0579, 0.7816, 0.4882], ["Ga", 0.6139, 0.6234, 0.6588], ["O", 0.9495, 0.0373, 0.7646], ["O", 0.421, 0.9756, 0.7012], ["N", 0.0617, 0.0184, 0.9562], ["O", 0.9492, 0.8834, 0.4637], ["N", 0.4272, 0.3777, 0.9682], ["Ga", 0.9752, 0.5883, 0.5553], ["O", 0.5202, 0.7219, 0.6337], ["O", 0.3102, 0.4232, 0.5369], ["O", 0.3326, 0.606, 0.4795], ["Ga", 0.9494, 0.5483, 0.8686], ["Ga", 0.1601, 0.2598, 0.8497], ["Ga", 0.5101, 0.5556, 0.823], ["Ga", 0.8921, 0.2026, 0.8526], ["Ga", 0.0648, 0.7776, 0.5879], ["O", 0.5564, 0.3556, 0.7369], ["O", 0.6224, 0.466, 0.6533], ["Ga", 0.6892, 0.6261, 0.9175], ["O", 0.2222, 0.3756, 0.6252], ["N", 0.5722, 0.6666, 0.5292], ["O", 0.6748, 0.4138, 0.5673], ["O", 0.1473, 0.0961, 0.4376], ["Ga", 0.924, 0.1215, 0.5184], ["O", 0.1941, 0.394, 0.875], ["O", 0.7692, 0.119, 0.7316], ["O", 0.1769, 0.5197, 0.9496], ["O", 0.7174, 0.2787, 0.7808], ["O", 0.5437, 0.4536, 0.5058], ["Ga", 0.8178, 0.9467, 0.4836], ["Ga", 0.6563, 0.0566, 0.8532], ["N", 0.0434, 0.19, 0.7165], ["O", 0.5832, 0.8372, 0.7524], ["Ga", 0.7774, 0.9338, 0.5789], ["N", 0.0244, 0.7329, 0.5378], ["O", 0.2699, 0.1543, 0.8601], ["Ga", 0.1712, 0.1091, 0.4902], ["N", 0.5638, 0.1866, 0.8528], ["N", 0.9107, 0.4975, 0.8134], ["Ga", 0.2583, 0.5533, 0.7111], ["Ga", 0.1196, 0.394, 0.924], ["Ga", 0.0588, 0.1778, 0.7745], ["Ga", 0.5724, 0.8702, 0.6212], ["O", 0.9988, 0.6568, 0.7548], ["O", 0.9847, 0.4219, 0.8982], ["O", 0.3946, 0.5746, 0.685], ["O", 0.6022, 0.9273, 0.8268], ["O", 0.1651, 0.2672, 0.4848], ["Ga", 0.8219, 0.3728, 0.5554], ["O", 0.8431, 0.5511, 0.7207], ["O", 0.3162, 0.8163, 0.6673], ["O", 0.5602, 0.0833, 0.4642], ["Ga", 0.2886, 0.3107, 0.7671], ["N", 0.3282, 0.6994, 0.9215], ["Ga", 0.2358, 0.0078, 0.8359], ["O", 0.4534, 0.395, 0.5899], ["Ga", 0.8118, 0.8895, 0.9098], ["O", 0.0587, 0.0525, 0.5183], ["O", 0.9302, 0.2374, 0.7995], ["N", 0.1502, 0.9358, 0.7178], ["O", 0.104, 0.8712, 0.6261], ["N", 0.7993, 0.3236, 0.6895], ["Ga", 0.1348, 0.6893, 0.7783], ["O", 0.0876, 0.6804, 0.4473], ["O", 0.5517, 0.5415, 0.9033], ["Ga", 0.0742, 0.9355, 0.7694], ["Ga", 0.4394, 0.1242, 0.7205], ["Ga", 0.7178, 0.1633, 0.9338], ["O", 0.8116, 0.5485, 0.8984], ["O", 0.101, 0.7827, 0.9446], ["Ga", 0.207, 0.5354, 0.8495], ["Ga", 0.1807, 0.1004, 0.704], ["O", 0.8338, 0.9953, 0.5362], ["O", 0.8625, 0.4017, 0.971], ["N", 0.4753, 0.9935, 0.6191], ["Ga", 0.3505, 0.974, 0.6511], ["O", 0.867, 0.2041, 0.9292], ["N", 0.644, 0.5863, 0.9695], ["Ga", 0.8005, 0.2414, 0.6411], ["Ga", 0.047, 0.4318, 0.7885], ["O", 0.2054, 0.8373, 0.4848], ["Ga", 0.9678, 0.3327, 0.7021], ["Ga", 0.0576, 0.8005, 0.8555], ["O", 0.511, 0.6963, 0.8498], ["Ga", 0.576, 0.9754, 0.9372], ["O", 0.6518, 0.8455, 0.5743]]}, "definitions": "The barrier for holes is the channel's valence edge less the insulator's, and that for electrons is the insulator's conduction edge less the channel's. By our own rule, the glass's valence edge passes over one filled level for every 20 anions, which in oxides usually puts it 0.2 to 0.7 eV under the highest, and with nitrogen can put it further. Its conduction edge passes over up to as many empty levels that are spread over fewer than ten atoms.", "run_times": ["r²SCAN and HSE06 on the channel's crystal in our DFT code (8 atoms): 28 s on 16 vCPUs (AMD EPYC).", "melt, quench and vibrations of the glass with PET-MAD, 6 runs (130 atoms): 6,587 to 6,992 s each on 4 vCPUs (AMD EPYC).", "r²SCAN relaxation of the glass in our DFT code, 6 runs (130 atoms): 190 to 612 s each on 16 vCPUs (AMD EPYC, Intel Xeon).", "levels of the glass in our DFT code, once with HSE06 and twice with dielectric-dependent PBE0, 6 runs (130 atoms): 542 to 1,882 s each on 16 vCPUs (AMD EPYC, Intel Xeon).", "melt and quench of the insulator on the channel with PET-MAD, 10 runs (276 atoms): 729 to 1,664 s each on 16 vCPUs (AMD EPYC, Intel Xeon).", "r²SCAN relaxation of the stack in our DFT code, 10 runs (276 atoms): 259 to 909 s each on 16 vCPUs (AMD EPYC, Intel Xeon)."]}